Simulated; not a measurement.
{"formula": "Ni3Fe4(PO4)6", "space_group": "P-1", "property": "relaxed structure and formation energy", "method": {"name": "r²SCAN+U (U = 2.4 eV on Ni and 2.5 eV on Fe)", "program": "dft", "known_error": "On oxides and halides with a U in our tests, it missed measured formation enthalpies by 0.03 eV per atom and volumes by 1% on average. Its competing phases and elements may have used any of our builds. Put on one zero, their energies agreed within 0.13 meV per atom in nine of ten, but about one magnetic run in fifty ended in another state."}, "notes": ["A learned potential took the relaxation's first steps, and DFT finished it. No distortion of lower symmetry was looked for, except any that an order of spins or orbitals brings, so the crystal may be unstable against one.", "The hull is built from a list of measured and predicted phases of these elements, in the same method. Most of those were relaxed by a learned potential and then loosely by DFT, which in a few left the potential's cell as it was.", "The energies of the metals with a U, and of O₂, F₂ and Cl₂, each have a shift that is fitted to measured formation enthalpies.", "A label such as Ni1 counts that element's sites, in the structure's order.", "The formation energy is relative to Ni's fitted energy, Fe's fitted energy, black P (measured enthalpies usually start from red P or else from white P, which lies higher) and O₂'s fitted energy.", "Our list of phases has no other structure of this formula, so none was compared.", "Its gap is called direct or indirect in the zone of the magnetic cell, which is twice as large as the crystal's primitive cell and folds its bands.", "In our tests on oxides, the gap in r²SCAN with a U missed measured ones by 0.5 eV on average, and was about as often too wide as too narrow.", "r²SCAN+U can choose the wrong magnetic order, or give one to a crystal that really has none."], "caution": "Some of these results are doubtful; see the notes after them.", "values": {"formation_energy_eV_per_atom": -2.13, "energy_above_hull_meV_per_atom": 0, "band_gap_eV": 2.43, "gap_is_direct": true, "least_direct_gap_eV": 2.43, "density_g_per_cm3": 3.98, "volume_Å3_per_atom": 10.92, "magnetic_order": "antiferromagnetic", "kind_of_order_is_decided_in_this_method": true, "net_moment_μB_per_formula_unit": 0.0, "dimensions_of_bonding": 3, "is_polar": false, "nearest_neighbours_Å": {"P–O": 1.49, "Fe–O": 1.87, "Ni–O": 1.99}, "neighbours": {"Ni1": "6 O (2 at 2.03, 2 at 2.16 and 2 at 2.21 Å) [NiO₆ octahedron, angles 82 to 98°]", "Ni2": "5 O (2 at 1.99, 1 at 2.04 and 2 at 2.06 Å)", "Fe1 and Fe2": "6 O at 1.87 to 2.21 Å [FeO₆ octahedron, uneven bonds, angles 74 to 105°]", "P1, P2 and P3": "4 O at 1.49 to 1.56 Å", "O1, O4, O6, O10 and O12": "1 P at 1.54 to 1.56 Å, 1 Fe at 2.01 to 2.10 Å and 1 Ni at 1.99 to 2.16 Å", "O2 and O9": "1 P at 1.55 to 1.56 Å and 2 Fe at 2.02 to 2.21 Å", "O3": "1 P at 1.49 Å and 1 Ni at 2.03 Å (P–O–Ni 155°)", "O5, O7 and O11": "1 P at 1.50 to 1.53 Å and 1 Fe at 1.87 to 1.93 Å (P–O–Fe 145 to 150°)", "O8": "1 P at 1.54 Å and 2 Ni at 1.99 and 2.21 Å"}, "shortest_distances_of_other_pairs_Å": {"Fe–Fe": 3.13, "Ni–Fe": 3.15, "Ni–Ni": 3.45}, "lowest_mixture_of_other_formulas": [{"formula": "FePO4", "space_group": "P-1", "share_of_atoms": 0.649, "formation_energy_eV_per_atom": -2.197, "structure_is_from": "the Materials Project"}, {"formula": "Ni3(PO4)2", "space_group": "P2_1/c", "share_of_atoms": 0.351, "formation_energy_eV_per_atom": -1.996, "structure_is_from": "the Materials Project"}], "energy_above_that_mixture_meV_per_atom": -4}, "measured": ["Measured at 293 K: a = 6.351 Å, b = 7.951 Å, c = 9.300 Å, α = 104.69°, β = 107.96° and γ = 101.12° (Kira et al., European Journal of Solid State and Inorganic Chemistry 29, 1119, 1992; COD 4030483). The relaxed volume is 2.2% smaller. In the measured cell, the relaxed fractional coordinates put every atom within 0.06 Å of its measured place.", "Measured: volume 11.16 Å³/atom (293 K, diffraction)."], "structure": {"cell": {"a": 6.327, "b": 7.929, "c": 9.201, "alpha": 104.43, "beta": 108.68, "gamma": 101.24}, "sites": [["Ni", "1a", 0, 0, 0], ["Ni", "2i", 0.2663, 0.8023, 0.2738], ["Fe", "2i", 0.0489, 0.7253, 0.5256], ["Fe", "2i", 0.3902, 0.4521, 0.1202], ["P", "2i", 0.0909, 0.5951, 0.8342], ["P", "2i", 0.2355, 0.1458, 0.7758], ["P", "2i", 0.3974, 0.2254, 0.375], ["O", "2i", 0.022, 0.1907, 0.6692], ["O", "2i", 0.0614, 0.552, 0.6534], ["O", "2i", 0.1177, 0.7876, 0.9246], ["O", "2i", 0.1269, 0.5331, 0.1624], ["O", "2i", 0.2139, 0.9467, 0.7096], ["O", "2i", 0.2347, 0.1939, 0.9508], ["O", "2i", 0.2468, 0.2696, 0.4695], ["O", "2i", 0.2733, 0.0395, 0.2367], ["O", "2i", 0.3066, 0.5338, 0.914], ["O", "2i", 0.3685, 0.7737, 0.5002], ["O", "2i", 0.4541, 0.3695, 0.2982], ["O", "2i", 0.4631, 0.2628, 0.778]], "relaxed_in": "r²SCAN+U (U = 2.4 eV on Ni and 2.5 eV on Fe)", "before_relaxation": {"source": "a measured one from the Crystallography Open Database", "space_group": "P-1", "cell": {"a": 6.351, "b": 7.951, "c": 9.3, "alpha": 104.69, "beta": 107.96, "gamma": 101.12}, "sites": [["Ni", "1a", 0, 0, 0], ["Ni", "2i", 0.272, 0.8042, 0.2796], ["Fe", "2i", 0.0459, 0.7231, 0.5256], ["Fe", "2i", 0.3881, 0.4532, 0.1177], ["P", "2i", 0.0908, 0.594, 0.8338], ["P", "2i", 0.2333, 0.1463, 0.7732], ["P", "2i", 0.3983, 0.2279, 0.3733], ["O", "2i", 0.0221, 0.1901, 0.6656], ["O", "2i", 0.0629, 0.5509, 0.6537], ["O", "2i", 0.1143, 0.7871, 0.9213], ["O", "2i", 0.1257, 0.5355, 0.1629], ["O", "2i", 0.2112, 0.946, 0.7071], ["O", "2i", 0.231, 0.1937, 0.947], ["O", "2i", 0.2511, 0.2757, 0.4695], ["O", "2i", 0.2742, 0.0383, 0.2373], ["O", "2i", 0.3077, 0.5362, 0.9144], ["O", "2i", 0.3684, 0.77, 0.503], ["O", "2i", 0.4531, 0.3687, 0.2936], ["O", "2i", 0.4611, 0.2634, 0.7764]]}}, "notes_on_the_results": {"notes": ["Through its 6 O, Ni1 shares corners with 2 Ni (Ni–O–Ni 111°), 2 Fe and 6 P. Through its 5 O, Ni2 shares edges with 2 Fe, and corners with 1 Ni (Ni–O–Ni 111°) and 5 P. Through its 6 O, Fe1 shares edges with 1 Ni and 1 Fe, and corners with 6 P. Through its 6 O, Fe2 shares edges with 1 Ni and 1 Fe, and corners with 1 Ni and 6 P. Through its 4 O, P1 shares corners with 2 Ni and 5 Fe. Through its 4 O, P2 shares corners with 3 Ni and 4 Fe. Through its 4 O, P3 shares corners with 3 Ni and 3 Fe.", "The FePO₄ in the mixture lies 17 meV per atom below a measured form, which is in space group P3_121 (COD 1518115).", "The relaxed crystal is itself among the listed phases, one from the Materials Project, and the Materials Project or the COD lists a sample in its space group.", "Occupations of the d shells' natural orbitals, out of 1 for each spin, with U = 2.5 eV on Fe and 2.4 eV on Ni: Ni1, majority 1.00 × 4, 0.99 and minority 1.00 × 3, 0.11, 0.10; Ni2, majority 1.00 × 4, 0.99 and minority 1.00 × 2, 0.99, 0.14, 0.09; Fe1, majority 1.00 × 2, 0.99 × 3 and minority 0.23, 0.21, 0.11, 0.09, 0.08; Fe2, majority 1.00 × 3, 0.99 × 2 and minority 0.23, 0.21, 0.12, 0.10, 0.07.", "The electrons with a U may settle in several states, and this is the lowest that a search found in this cell."]}, "run_times": {"relaxation_and_ground_state": ["The learned potential PET-OMat, first guess at the structure, which DFT may not use (37 atoms): 16 s on 4 vCPUs (AMD EPYC).", "r²SCAN+U single point, 4 runs (37 atoms, spin-polarised): from 23 s to 67 s (both of those: 36 k-points) on 16 vCPUs, summing to 3.0 min.", "r²SCAN+U single point (37 atoms, 36 k-points, spin-polarised): 94 s on 4 vCPUs (Intel Xeon Platinum 8488C).", "r²SCAN+U single point, 2 runs (37 atoms, spin-polarised): 4 s (36 k-points) and 5 s (96 k-points) on one H100 GPU.", "r²SCAN+U search for the lowest filling of the orbitals (37 atoms, 8 k-points, spin-polarised, light settings): 7.1 min on 4 vCPUs (Intel Xeon 6975P-C).", "r²SCAN+U search for the lowest filling of the orbitals (74 atoms, 4 k-points, spin-polarised, light settings): 45 s on 16 vCPUs (AMD EPYC).", "r²SCAN+U relaxation (37 atoms, 36 k-points, spin-polarised, 6 steps): 6 s on one H100 GPU.", "r²SCAN+U single point, 60 runs: from 10 s (37 atoms, 36 k-points, light settings) to 68 s (74 atoms, 48 k-points, spin-polarised) on 16 vCPUs (AMD EPYC), summing to 27 min.", "r²SCAN+U relaxation (74 atoms, 18 k-points, spin-polarised, 5 steps): 54 s on 16 vCPUs (AMD EPYC).", "r²SCAN+U single point with band energies, 2 runs (74 atoms, 48 k-points, spin-polarised): 2.1 min (bands at 24 k-points) and 2.9 min (bands at 65 k-points) on 16 vCPUs (AMD EPYC).", "Together these used 10 vCPU-hours and 15 s of an H100."]}}